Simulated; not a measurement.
{"material": "amorphous SiO₂/largely crystalline HfO₂ with an oxide layer of 75% Zr and 25% Nb", "family": "dipole layers between amorphous silica and largely crystalline hafnia", "design": {"dopant": "Nb", "codopant": "Zr", "share": 75}, "added_cations_1e14_per_cm2": {"Nb": 1.81, "Zr": 5.44}, "method": "Learned potentials made this structure. NEP89 quenched the two films, and PET-MAD relaxed them, and then, with every mass set to 25 u, melted the middle of the stack at 5000 K, held it at 3200 K for 4.5 ps, cooled it to 1400 K in 9 ps and then to 100 K, and relaxed it. r²SCAN at 500 eV (PAW, Γ point, dipole correction) then relaxed it for up to 12 steps, towards 0.12 eV/Å. Atoms tagged 0 stayed where the potentials put them, and those tagged 2 moved as one body. The undoped stacks' and crystalline oxides' values were calculated beforehand in the DFT code, with the same PAW files. A threshold shift is the vacuum step of a blank, which is the same stack with a layer of HfO₂, less this stack's.", "check_against_measurements": "This method missed its check: for six elements, differences between mean shifts were 0.32 V off, where 0.25 was allowed and predicting no change gives 0.44. That supports a large change's direction, and not its size. The other quantities are unchecked. No measured shift was compared for Nb. No measured shift was compared for Zr.", "limits": "There is no silicon channel, gate metal or fixed charge, and the layer was put at the interface by hand. The potentials have no explicit long-range electrostatics. PET-MAD's energies favour large dipoles more than r²SCAN's do, so it probably exaggerates differences between layers. The slab's free faces can set its gap. The melt's height is fixed by an assumed volume for each oxide, which the added thickness mostly repeats.", "note": "This is one small glass. Its step scatters from glass to glass by 0.6 to 1.2 V, depending on the layer, so only the mean of many is a prediction. A state's shares are as the DFT code divides it among the atoms, and another division would give other shares.", "zero_of_the_shifts": "The blank only adds HfO₂ to HfO₂, which should shift nothing, yet its vacuum step lies 0.26 ± 0.05 V from that of the stack with no layer, for an unknown cause. So the zero of these shifts is unsure by about that much, and those from the blank were mostly more negative than the measured ones. This layer's mean shift is negative from the blank and positive from the stack with no layer, so the calculation doesn't show which way it moves a threshold.", "threshold_shift_of_all_cells_V": {"mean": -0.087, "standard_error": 0.065, "cells": 128, "mean_from_the_stack_with_no_layer": 0.178}, "r2SCAN": {"vacuum_step_hafnia_less_silica_eV": -1.476, "slab_gap_eV": 3.717, "highest_filled_state_shares": {"Si": 0.0, "O": 0.95, "Hf": 0.05, "Zr": 0.0, "Nb": 0.0}, "lowest_empty_state_shares": {"Si": 0.0, "O": 0.32, "Hf": 0.04, "Zr": 0.07, "Nb": 0.57}, "threshold_shift_V": -0.499, "largest_force_left_eV_per_angstrom": 0.083, "dopants": {"Nb": {"effective_coordination_number": 4.88, "oxygen_bond_angstrom": 1.938, "share_of_its_oxygens_on_Si": 0.09, "share_of_its_oxygens_on_Hf": 0.73}, "Zr": {"effective_coordination_number": 5.18, "oxygen_bond_angstrom": 2.076, "share_of_its_oxygens_on_Si": 0.33, "share_of_its_oxygens_on_Hf": 0.53}}, "Si_O_Si_bridges": 43, "oxygens_on_one_Si": 10, "O_O_bonds": 0}, "structure_from_the_learned_potentials": {"cell_angstrom": [10.5, 10.5, 30.0], "elements": "Si Si O O O Si O Si Si O O Si O O Si O O O O O O Si O O Si Si Si Si O O O Si O O O O Si O Si O O O O O Si O O O Si O O Si O Si O O Si O O O Si O Si O O O O O Si O Si O O O O Hf O Hf O Hf O O Hf O Hf Hf O O Hf O O O Hf O Hf O Hf O O O Hf O Hf O Hf Hf O Hf O O O O O O O O O O O O Hf O O O O Hf Hf O O Hf O O O Hf Hf Hf O Hf O O Hf O O O Zr O O O O O O Zr O Zr O O O O O Zr O Nb O Zr O O Zr O Nb", "tags": "0110110001000111101101101011110110011101111111001001001110100000110001002121111122221222211212122111112211122121112121212212121212222122211122111111111111111111111111111", "positions_angstrom": [[5.265, 9.789, 6.543], [7.528, 5.787, 9.565], [5.252, 6.363, 13.366], [4.364, 3.748, 6.948], [8.607, 5.262, 10.689], [4.313, 5.2, 14.017], [2.082, 4.79, 7.599], [4.171, 7.804, 8.557], [0.012, 1.104, 7.27], [6.958, 9.447, 11.584], [4.382, 6.175, 8.276], [0.307, 8.926, 6.279], [2.952, 1.602, 7.753], [2.913, 4.937, 13.224], [0.658, 7.795, 11.566], [8.599, 1.175, 12.468], [7.825, 3.546, 13.384], [5.263, 8.869, 7.921], [0.584, 4.537, 11.708], [1.2, 0.211, 13.461], [6.665, 4.502, 9.069], [7.541, 8.013, 11.154], [1.799, 2.921, 9.497], [0.81, 10.486, 6.382], [2.841, 0.356, 13.462], [8.231, 9.89, 6.516], [6.609, 7.173, 13.846], [0.003, 9.605, 13.769], [5.027, 3.716, 13.856], [3.461, 9.774, 12.374], [0.596, 0.721, 8.768], [7.616, 2.37, 12.248], [0.475, 4.763, 14.256], [3.448, 6.298, 5.908], [4.139, 8.991, 5.617], [10.158, 8.758, 12.415], [3.048, 9.472, 10.824], [7.38, 2.744, 10.715], [2.056, 1.378, 9.086], [7.693, 7.214, 12.602], [8.84, 8.284, 10.161], [2.699, 1.204, 18.337], [6.622, 6.949, 10.279], [6.11, 1.662, 12.75], [10.218, 5.2, 10.504], [3.4, 1.806, 12.858], [1.498, 8.148, 5.488], [10.365, 4.466, 9.075], [1.333, 5.256, 12.988], [6.758, 9.815, 5.857], [2.825, 8.132, 7.698], [6.039, 3.296, 9.982], [8.307, 6.558, 8.368], [2.994, 7.885, 6.091], [3.997, 8.366, 10.079], [2.916, 0.425, 10.078], [4.754, 2.655, 12.649], [8.932, 0.849, 6.907], [1.59, 8.825, 10.781], [9.318, 9.075, 5.59], [3.603, 5.219, 7.168], [0.397, 2.699, 7.16], [4.455, 2.186, 7.555], [5.073, 0.924, 6.718], [4.955, 3.448, 11.223], [0.253, 6.727, 10.405], [5.297, 2.321, 8.954], [10.45, 8.149, 7.697], [1.056, 3.74, 8.268], [7.155, 6.388, 15.165], [9.045, 8.014, 8.527], [8.076, 9.159, 7.949], [2.116, 5.676, 24.452], [0.137, 4.44, 18.694], [9.112, 5.676, 24.449], [7.674, 0.012, 17.022], [5.844, 9.984, 16.923], [3.977, 5.357, 20.203], [0.199, 1.984, 18.732], [7.275, 0.581, 20.433], [9.105, 2.866, 24.508], [2.111, 0.425, 24.458], [0.363, 1.717, 24.086], [0.367, 0.464, 22.503], [9.064, 3.118, 19.096], [9.118, 9.555, 22.989], [9.117, 0.427, 24.46], [0.362, 3.19, 22.7], [3.864, 6.965, 24.085], [3.816, 3.16, 19.48], [3.462, 7.261, 19.405], [5.614, 8.115, 24.512], [7.328, 5.793, 20.386], [5.609, 0.425, 24.445], [2.155, 8.787, 19.142], [7.372, 0.458, 22.502], [2.115, 4.303, 22.981], [9.091, 6.944, 20.625], [2.056, 4.845, 20.889], [2.157, 9.952, 20.837], [5.704, 3.179, 18.49], [5.724, 9.717, 20.891], [9.109, 4.301, 22.983], [7.35, 5.712, 22.503], [9.17, 8.483, 19.291], [3.668, 1.037, 20.292], [4.043, 9.822, 18.926], [5.607, 4.305, 22.985], [2.116, 2.868, 24.509], [9.099, 9.762, 20.869], [2.114, 8.118, 24.511], [7.459, 7.155, 18.713], [2.622, 5.027, 18.479], [5.674, 1.705, 20.031], [7.368, 8.436, 22.7], [7.512, 4.466, 18.731], [5.609, 5.673, 24.463], [7.671, 1.708, 18.258], [3.852, 0.456, 22.497], [1.345, 6.857, 12.702], [5.615, 9.547, 22.982], [5.606, 2.866, 24.509], [5.64, 6.917, 20.517], [3.865, 8.432, 22.692], [5.736, 4.407, 20.828], [3.859, 1.716, 24.079], [0.265, 5.7, 20.325], [3.861, 3.18, 22.684], [1.587, 6.225, 16.289], [7.363, 6.965, 24.087], [0.367, 8.436, 22.69], [0.368, 5.713, 22.498], [7.356, 3.186, 22.69], [0.322, 0.744, 20.398], [0.367, 6.969, 24.081], [2.116, 9.554, 22.983], [3.868, 5.709, 22.501], [5.579, 8.411, 19.197], [1.908, 2.017, 20.62], [2.355, 8.495, 17.179], [7.36, 1.719, 24.081], [9.119, 8.116, 24.512], [1.672, 3.239, 16.802], [9.127, 4.428, 20.795], [7.316, 10.282, 13.356], [5.267, 7.461, 17.33], [0.328, 9.778, 18.995], [5.093, 5.164, 18.281], [6.381, 8.732, 14.248], [9.529, 6.229, 16.692], [7.295, 1.269, 15.337], [4.003, 0.345, 16.894], [3.414, 0.215, 14.971], [6.752, 6.056, 17.078], [9.086, 9.019, 17.196], [7.376, 9.663, 18.972], [0.608, 8.607, 14.884], [8.974, 1.793, 20.606], [9.142, 3.304, 16.211], [0.32, 7.826, 16.595], [6.518, 4.003, 16.426], [1.938, 3.116, 18.607], [4.901, 2.052, 17.105], [3.412, 6.403, 17.214], [0.576, 7.317, 19.055], [9.057, 10.028, 14.376], [0.271, 4.69, 16.201], [4.16, 5.534, 15.584], [7.603, 3.104, 15.244]]}, "structure_after_r2SCAN": {"cell_angstrom": [10.5, 10.5, 30.0], "elements": "Si Si O O O Si O Si Si O O Si O O Si O O O O O O Si O O Si Si Si Si O O O Si O O O O Si O Si O O O O O Si O O O Si O O Si O Si O O Si O O O Si O Si O O O O O Si O Si O O O O Hf O Hf O Hf O O Hf O Hf Hf O O Hf O O O Hf O Hf O Hf O O O Hf O Hf O Hf Hf O Hf O O O O O O O O O O O O Hf O O O O Hf Hf O O Hf O O O Hf Hf Hf O Hf O O Hf O O O Zr O O O O O O Zr O Zr O O O O O Zr O Nb O Zr O O Zr O Nb", "tags": "0110110001000111101101101011110110011101111111001001001110100000110001002121111122221222211212122111112211122121112121212212121212222122211122111111111111111111111111111", "positions_angstrom": [[5.265, 9.789, 6.543], [7.543, 5.775, 9.569], [5.476, 6.274, 13.193], [4.364, 3.748, 6.948], [8.613, 5.225, 10.688], [4.493, 5.155, 13.852], [2.082, 4.79, 7.599], [4.171, 7.804, 8.557], [0.012, 1.104, 7.27], [6.919, 9.438, 11.546], [4.382, 6.175, 8.276], [0.307, 8.926, 6.279], [2.952, 1.602, 7.753], [3.086, 4.983, 13.044], [0.654, 7.798, 11.606], [8.697, 1.005, 12.359], [8.028, 3.42, 13.218], [5.263, 8.869, 7.921], [0.678, 4.53, 11.631], [1.275, 0.265, 13.507], [6.665, 4.502, 9.069], [7.558, 8.039, 11.096], [1.804, 2.921, 9.492], [0.81, 10.486, 6.382], [2.924, 0.335, 13.438], [8.231, 9.89, 6.516], [6.783, 7.101, 13.748], [0.11, 9.627, 13.835], [5.152, 3.649, 13.784], [3.473, 9.729, 12.354], [0.596, 0.721, 8.768], [7.743, 2.233, 12.116], [0.716, 4.595, 14.165], [3.448, 6.298, 5.908], [4.139, 8.991, 5.617], [10.202, 8.802, 12.482], [3.038, 9.458, 10.808], [7.47, 2.614, 10.587], [2.056, 1.378, 9.086], [7.866, 7.26, 12.521], [8.861, 8.332, 10.143], [3.034, 1.033, 18.208], [6.641, 6.947, 10.269], [6.229, 1.573, 12.666], [10.229, 5.201, 10.501], [3.509, 1.763, 12.821], [1.498, 8.148, 5.488], [10.365, 4.466, 9.075], [1.476, 5.217, 12.895], [6.758, 9.815, 5.857], [2.825, 8.132, 7.698], [6.114, 3.252, 9.948], [8.307, 6.558, 8.368], [2.994, 7.885, 6.091], [3.99, 8.35, 10.077], [2.906, 0.414, 10.075], [4.88, 2.576, 12.604], [8.932, 0.849, 6.907], [1.581, 8.808, 10.79], [9.318, 9.075, 5.59], [3.603, 5.219, 7.168], [0.397, 2.699, 7.16], [4.455, 2.186, 7.555], [5.073, 0.924, 6.718], [5.079, 3.41, 11.212], [0.205, 6.746, 10.445], [5.297, 2.321, 8.954], [10.45, 8.149, 7.697], [1.056, 3.74, 8.268], [7.4, 6.31, 15.017], [9.045, 8.014, 8.527], [8.076, 9.159, 7.949], [2.458, 5.512, 24.276], [0.462, 4.29, 18.495], [9.454, 5.512, 24.273], [8.056, -0.153, 16.771], [6.213, 9.886, 16.704], [4.312, 5.214, 20.038], [0.554, 1.84, 18.581], [7.62, 0.418, 20.24], [9.447, 2.703, 24.332], [2.453, 0.262, 24.282], [0.705, 1.554, 23.91], [0.709, 0.3, 22.326], [9.394, 2.94, 18.893], [9.46, 9.391, 22.813], [9.459, 0.263, 24.284], [0.704, 3.026, 22.524], [4.206, 6.802, 23.908], [4.15, 3.018, 19.312], [3.783, 7.118, 19.275], [5.956, 7.952, 24.335], [7.666, 5.616, 20.222], [5.951, 0.262, 24.269], [2.503, 8.654, 18.974], [7.714, 0.295, 22.326], [2.457, 4.14, 22.805], [9.434, 6.772, 20.463], [2.382, 4.669, 20.711], [2.504, 9.802, 20.668], [6.026, 3.041, 18.322], [6.082, 9.553, 20.72], [9.451, 4.137, 22.806], [7.692, 5.548, 22.326], [9.494, 8.321, 19.144], [4.012, 0.895, 20.131], [4.4, 9.669, 18.748], [5.949, 4.142, 22.809], [2.458, 2.704, 24.333], [9.429, 9.606, 20.702], [2.456, 7.954, 24.334], [7.782, 7.006, 18.592], [2.934, 4.901, 18.33], [6.017, 1.544, 19.841], [7.71, 8.272, 22.523], [7.844, 4.306, 18.566], [5.951, 5.51, 24.287], [8.026, 1.541, 18.044], [4.194, 0.293, 22.321], [1.349, 6.829, 12.713], [5.957, 9.383, 22.805], [5.948, 2.702, 24.333], [5.972, 6.745, 20.364], [4.207, 8.268, 22.516], [6.072, 4.241, 20.65], [4.201, 1.553, 23.902], [0.6, 5.535, 20.141], [4.203, 3.016, 22.508], [1.872, 6.054, 16.16], [7.705, 6.801, 23.91], [0.709, 8.272, 22.513], [0.71, 5.549, 22.321], [7.698, 3.022, 22.514], [0.666, 0.593, 20.229], [0.709, 6.806, 23.904], [2.458, 9.39, 22.807], [4.21, 5.545, 22.324], [5.933, 8.25, 19.053], [2.254, 1.867, 20.472], [2.694, 8.307, 17.027], [7.702, 1.556, 23.904], [9.461, 7.952, 24.336], [2.038, 3.07, 16.662], [9.48, 4.258, 20.61], [7.394, 10.206, 13.322], [5.6, 7.336, 17.198], [0.666, 9.63, 18.829], [5.414, 5.032, 18.12], [6.497, 8.643, 14.184], [9.795, 6.04, 16.549], [7.445, 1.222, 15.171], [4.348, 0.208, 16.754], [3.587, 0.145, 14.896], [7.081, 5.93, 16.939], [9.416, 8.795, 17.069], [7.716, 9.521, 18.769], [0.821, 8.611, 14.852], [9.304, 1.628, 20.415], [9.462, 3.098, 16.078], [0.615, 7.638, 16.489], [6.828, 3.909, 16.258], [2.284, 2.974, 18.46], [5.198, 1.939, 16.952], [3.718, 6.295, 17.075], [0.898, 7.17, 18.88], [9.164, 10.024, 14.529], [0.573, 4.509, 16.111], [4.407, 5.502, 15.412], [7.909, 2.998, 15.093]]}, "run_times": ["melt and quench of 2 cells with the learned potential PET-MAD, 64 runs (169 atoms): 2,537 to 5,374 s each on 4 vCPUs (AMD EPYC, Intel Xeon).", "r²SCAN relaxation, 128 runs (169 atoms): 93 to 1,081 s each on 16 vCPUs (AMD EPYC, Intel Xeon).", "HSE06 single point, 4 runs (169 atoms): 486 to 819 s each on 16 vCPUs (AMD EPYC, Intel Xeon)."]}